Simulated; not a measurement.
{"formula": "RaYbSi4N7", "space_group": "P6_3mc", "property": "electric field gradients and quadrupole couplings", "method": {"name": "r²SCAN", "program": "dft", "known_error": "In our tests on 74 crystals, none a known magnet or with a U, 83 quadrupole couplings lay typically 10% from the measured ones, but small ones can be far off, and in four salts with nearly degenerate d orbitals Fe's Mössbauer splittings were mostly 1.6 to 3 times too large."}, "notes": ["The gradients are for atoms at rest. Vzz is the tensor's principal value of largest size. A coupling is the size of eQVzz/h, for the isotope's tabulated quadrupole moment Q (Stone, IAEA, INDC(NDS)-0833, 2021). A site's number counts its element's sites in the structure's order.", "Spin–orbit coupling is left out, which can move the gradients at and beside Yb. In our tests it moved some heavy elements' by next to nothing, and Bi's in Bi₂Se₃ by over half.", "We haven't compared a gradient at Ra with measurement, so the known error doesn't cover it.", "The gradients are those of the magnetic state, whose order, uneven filling of the orbitals or slight distortion can give a site a gradient or an asymmetry that the structure's symmetry forbids. Where it makes a site's atoms differ, the largest is given. An NQR line leaves out the hyperfine field of that order, which would split it.", "The remaining notes are on the crystal's structure and ground state.", "Nearly all the compounds of Ra from which the hull is built are copies of like elements' compounds, so a missing competing phase is likelier than usual.", "r²SCAN binds trivalent Yb too weakly, by about 0.6 eV for each Yb atom beyond its usual error, and divalent YbCl₂ by 0.4, in our tests against measurement. It also puts Yb's filled 4f levels too high, which narrows the gap of a compound of divalent Yb or closes it.", "Beside the open 4f shell of trivalent Ce, Eu or Yb, the gap in r²SCAN usually opens at the 4f levels, and was 4 to 8 times too narrow in our tests on five oxides.", "r²SCAN can choose the wrong magnetic order, or give one to a crystal that really has none."], "caution": "The crystal's structure or ground state is in some doubt; see the notes after the results.", "values": {"sites": {"Ra": {"Vzz_1e21_V_per_m2": -0.75, "asymmetry": 0.37}, "Yb": {"Vzz_1e21_V_per_m2": null}, "Si1": {"Vzz_1e21_V_per_m2": 4.18, "asymmetry": 0.03}, "Si2": {"Vzz_1e21_V_per_m2": 5.81, "asymmetry": 0.27}, "N1": {"Vzz_1e21_V_per_m2": -0.53, "asymmetry": 0.17, "Vzz_axis": "along c (towards a neighbouring Si)", "isotope": "14N", "quadrupole_coupling_size_MHz": 0.263, "highest_NQR_line_MHz": 0.209}, "N2": {"Vzz_1e21_V_per_m2": 2.98, "asymmetry": 0.51, "isotope": "14N", "quadrupole_coupling_size_MHz": 1.47, "highest_NQR_line_MHz": 1.3}, "N3": {"Vzz_1e21_V_per_m2": 3.68, "asymmetry": 0.49, "Vzz_axis": "at right angles to c", "isotope": "14N", "quadrupole_coupling_size_MHz": 1.82, "highest_NQR_line_MHz": 1.59}}}, "structure": {"cell": {"a": 6.055, "c": 9.87}, "sites": [["Ra", "2b", "1/3", "2/3", 0], ["Yb", "2b", "1/3", "2/3", 0.3741], ["Si", "2a", 0, 0, 0.4523], ["Si", "6c", 0.1743, 0.8257, 0.6844], ["N", "2a", 0, 0, 0.261], ["N", "6c", 0.1533, 0.8467, 0.5117], ["N", "6c", 0.4881, 0.5119, 0.7378]], "relaxed_in": "r²SCAN", "starting_structure": "a guess, made by putting other elements into another crystal's structure, with its cell estimated from like compounds, by learned potentials and a fit to DFT's volumes"}, "ground_state": {"method": "r²SCAN", "program": "dft", "energy_above_hull_meV_per_atom": 0, "magnetic_order": "antiferromagnetic"}, "notes_on_the_results": {"notes": ["In 10²¹ V/m², Vzz comes out as −3.28 (asymmetry 0.73) at Yb. That isn't given as a value, since the f shell may be partly filled, and this calculation can't be relied on for which of its orbitals are filled.", "By Löwdin's projections, N1's p orbital along the axis of Vzz holds 1.46 electrons, and the two across it 1.46 each on average; N2's p orbital along the axis of Vzz holds 1.41 electrons, and the two across it 1.56 each on average; N3's p orbital along the axis of Vzz holds 1.39 electrons, and the two across it 1.56 each on average. These counts move charge from anions to cations, so they compare only between sites with like neighbours, and to about 0.03 electron. In our tests an imbalance of under 0.2 electron followed the gradient poorly.", "The remaining notes are on the crystal's structure and ground state.", "The ground state's band edges weren't searched for again with spin–orbit coupling, so its gap with that may be too wide."]}, "run_times": {"this_property": ["r²SCAN single point with electric field gradients (52 atoms, 60 k-points, spin-polarised): 3.3 min on 16 vCPUs (Intel Xeon).", "r²SCAN single point (52 atoms, 60 k-points, spin-polarised): 4.2 min on 16 vCPUs (Intel Xeon).", "Together these used 2.0 vCPU-hours."]}}